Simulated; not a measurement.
{"formula": "CaNiPtSi2", "space_group": "I-4m2", "property": "electric field gradients and quadrupole couplings", "method": {"name": "r²SCAN", "program": "our DFT code", "known_error": "These runs use's own PAW data, which differ from the ground state's."}, "notes": ["The gradients are for atoms at rest. Vzz is the tensor's principal value of largest size. A coupling is the size of eQVzz/h, for the isotope's tabulated quadrupole moment Q (Stone, IAEA, INDC(NDS)-0833, 2021).", "Spin–orbit coupling is left out, which can move the gradients at and beside Pt. In our tests it moved some heavy elements' by next to nothing, and Bi's in Bi₂Se₃ by over half.", "We haven't compared a gradient at Pt with measurement, so the known error doesn't cover it."], "caution": "Some of these results are doubtful; see the notes after them.", "values": {"sites": {"Ca": {"Vzz_1e21_V_per_m2": -0.72, "asymmetry": 0.0, "isotope": "43Ca", "quadrupole_coupling_size_MHz": 0.708, "highest_NQR_line_MHz": 0.152}, "Ni": {"Vzz_1e21_V_per_m2": 0.48, "asymmetry": 0.0, "isotope": "61Ni", "quadrupole_coupling_size_MHz": 1.9, "highest_NQR_line_MHz": 0.95}, "Pt": {"Vzz_1e21_V_per_m2": -3.78, "asymmetry": 0.0, "Vzz_axis": "along c"}, "Si": {"Vzz_1e21_V_per_m2": 1.07, "asymmetry": 0.47}}}, "structure": {"cell": {"a": 4.06, "c": 9.879}, "sites": [["Ca", "2a", 0, 0, 0], ["Ni", "2c", 0, 0.5, 0.25], ["Pt", "2d", 0, 0.5, 0.75], ["Si", "4e", 0, 0, 0.376]], "relaxed_in": "r²SCAN", "starting_structure": "a calculated one from the Alexandria database"}, "ground_state": {"method": "r²SCAN", "program": "our DFT code", "energy_above_hull_meV_per_atom": 13, "magnetic_order": "none"}, "notes_on_the_results": {"notes": ["By Löwdin's projections in our DFT code, Pt's d orbitals hold 8.98 electrons, and dxy + dx²−y² − (dxz + dyz)/2 − dz² is −0.05, with z along the axis of Vzz. These counts move charge from anions to cations, so they compare only between sites with like neighbours, and to about 0.03 electron. A positive imbalance makes Vzz more positive, but uneven p orbitals, which aren't counted, often outweigh it.", "The gradient at Pt is what is left of large parts that cancel.", "The gradient at Ni is less sure than the known error says. In our repeats of gradients over 0.3 × 10²¹ V/m² that passed our other checks, our DFT code's and VASP's sizes differed by over a quarter at 17 of 48 sites of Ni, against 4% of the sites of most other elements.", "At Ca, Ni and Si, a coarser mesh of k-points may change the gradient by up to a quarter, or by 0.04 × 10²¹ V/m² where it is small."]}, "run_times": {"this_property": ["Our DFT code, r²SCAN single point with electric field gradients (5 atoms, 4,800 k-points): 76 s on 4 vCPUs (Intel Xeon).", "Our DFT code, r²SCAN single point with electric field gradients on a coarser k-mesh as a check (5 atoms, 2,304 k-points): 26 s on 4 vCPUs (Intel Xeon).", "Our DFT code, r²SCAN single point (5 atoms, 1,125 k-points): 17 s on 4 vCPUs (AMD EPYC).", "Together these used 7.9 vCPU-minutes."]}}